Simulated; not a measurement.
{"formula": "LaNi12B6", "space_group": "Cmc2_1", "property": "sound speeds, the Debye temperature, and rough estimates of the thermal conductivity", "method": {"name": "Christoffel's equation for sound, starting from the crystal as relaxed in LAK", "program": "VASP 6.6.1", "in_general": "The elastic constants, from strained cells in the ground state's own method, give the speeds and the Debye temperature. Cahill's model gives the conductivity of a glass, and Slack's formula a rough one for the crystal, with no scattering calculated and the anharmonicity guessed from Poisson's ratio. In our test on 51 measured crystals, with r²SCAN's elastic constants, Slack's was typically off by a factor of 2.6, either way. The ground state's own program gives the stresses. Our own scripts fit the elastic constants to them, and apply the published formulas."}, "values": {"longitudinal_sound_speed_of_a_polycrystal_in_km/s": null, "shear_sound_speed_of_a_polycrystal_in_km/s": null, "Debye_mean_of_the_sound_speeds_in_km/s": null, "highest_sound_speed_in_any_direction_in_km/s": null, "lowest_sound_speed_in_any_direction_in_km/s": null, "acoustic_impedance_of_a_polycrystal_in_MRayl": null, "Debye_temperature_from_the_elastic_constants_in_K": null, "least_lattice_thermal_conductivity_at_300_K_by_Cahill's_model_in_W/(m_K)": null, "lattice_thermal_conductivity_at_300_K_by_Slack's_formula_in_W/(m_K)": null}, "structure": {"cell": {"a": 9.662, "b": 7.466, "c": 11.153}, "sites": [["La", "4a", 0, 0.1663, -0.0013], ["Ni", "4a", 0, 0.227, 0.3993], ["Ni", "4a", 0, 0.4282, 0.585], ["Ni", "8b", 0.1334, 0.0149, 0.2413], ["Ni", "8b", 0.1332, 0.3279, 0.7641], ["Ni", "8b", 0.1328, 0.3441, 0.2253], ["Ni", "8b", 0.1827, 0.1898, 0.5621], ["Ni", "8b", 0.1907, 0.466, 0.4327], ["B", "4a", 0, 0.1644, 0.668], ["B", "4a", 0, 0.4868, 0.3372], ["B", "8b", 0.2047, 0.191, 0.3775], ["B", "8b", 0.2125, 0.4646, 0.613]], "relaxed_in": "LAK", "starting_structure": "a measured one from the Crystallography Open Database"}, "notes_on_the_results": {"notes": ["Sound, from the elastic constants by VASP's LAK: not settled, since a strained cell's calculation failed."]}, "run_times": {"this_calculation": ["The learned potential PET-OMat, finite-difference Hessian to precondition DFT's relaxation, 5 runs (38 atoms): 24 to 26 s each on 4 vCPUs (AMD EPYC), summing to 2.1 min.", "VASP, LAK relaxation in a fixed cell for the elastic constants, unfinished (38 atoms, 600 k-points): 5.0 h on 32 vCPUs (Intel Xeon).", "Together these used 160 vCPU-hours."]}}